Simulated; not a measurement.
{"formula": "LaBiCu2O2Se2", "space_group": "P4mm", "property": "point defect", "of": {"defect": "Mg on Cu's site"}, "method": {"name": "r²SCAN supercell at one k-point, searched from several starting structures in PBEsol, corrected for its size, and set against HSE06's band edges", "program": "VASP 6.6.1, with our DFT code for the band edges and the permittivity, and pydefect 0.10.1 for the correction"}, "notes": ["O₂ is taken as no richer than at 1000 K and 1 bar, and all else is at 0 K.", "Only the nearest neighbours are listed, so longer bonds may be left out.", "The remaining notes are on the crystal's structure and ground state.", "r²SCAN binds monovalent Cu in oxides too weakly against divalent Cu and the metal, by about 0.1 eV for each Cu atom in our test against measurement. So it makes Cu₂O unstable against CuO and Cu, though the real one is stable.", "The ground state's two gaps alone don't show whether spin–orbit coupling has inverted the bands.", "r²SCAN puts Cu's and Ag's filled d levels too high, so such a compound's gap is typically 0.6 to 1.1 eV too narrow, and can close.", "With spin–orbit coupling a gap in r²SCAN is usually too narrow, unless the bands are inverted, so it needn't be nearer the real one than the gap without."], "caution": "Some of these results are doubtful; see the notes after them.", "values": {"host_band_gap_eV": 1.01, "stable_charges": [1, 0], "transition_levels": [{"charges": "+1/0", "above_valence_band_eV": 1.01, "below_conduction_band_eV": 0.0, "kind": "shallow donor"}], "formation_energy_with_fermi_level_at_valence_band_top_eV": {"+1": 1.49, "0": 2.49}, "formation_energy_with_fermi_level_in_mid_gap_eV": 1.99, "growth_for_these_energies": {"favours_the_defect": "most", "chemical_potentials_from_elements_at_0_K_eV": {"Mg": -3.86, "Cu": 0.0}, "in_equilibrium_with": ["the phases into which the crystal would decompose, in its place", "elemental Cu", "solid BiCuOSe from the Materials Project", "solid Bi₂Se₃ from the Materials Project", "solid MgO from the Materials Project", "solid Bi₂O₂Se from the Materials Project"]}}, "structure": {"cell": {"a": 3.994, "c": 8.902}, "sites": [["La", "1a", 0, 0, 0], ["Bi", "1b", 0.5, 0.5, 0.2795], ["Cu", "2c", 0.5, 0, 0.6483], ["O", "2c", 0.5, 0, 0.1498], ["Se", "1a", 0, 0, 0.4843], ["Se", "1b", 0.5, 0.5, 0.8223]], "relaxed_in": "r²SCAN", "starting_structure": "a calculated one from the Open Quantum Materials Database"}, "ground_state": {"method": "r²SCAN", "program": "our DFT code", "energy_above_hull_meV_per_atom": 8, "magnetic_order": "none"}, "notes_on_the_results": {"notes": ["Charges from +1 to −1 were calculated, in a supercell of 64 atoms whose images lie 11.3 Å apart. There, at one mean-value k-point, away from Γ, VASP relaxed ten defect structures with PBEsol, and then, with r²SCAN, the best at each charge that the defect held. A relaxation stops, often at its first step in the second functional, once it is predicted to gain under 4 meV more in the first or 8 meV in the second, and that gain is counted. One that runs out of steps may have up to 50 meV left. The size correction (after Kumagai and Oba) uses a static permittivity of 23 to 63 by axis, from our DFT code's perturbation theory with r²SCAN. That functional gives this crystal a direct gap of only 0.48 eV, so the permittivity is a rough one, from a coarse k-mesh that avoids the points of high symmetry.", "Aligned by the mean electrostatic potential, HSE06's valence-band top lies 0.57 eV below r²SCAN's, and its conduction-band bottom 0.03 eV above r²SCAN's, whose gap is 0.41 eV with the supercell's settings. These values leave out spin–orbit coupling, which narrows the ground state's gap by 0.22 eV. Unless it is said below, a deep level stays put while those edges move, so its depth changes by that edge's shift.", "The level (+1/0) is shallow: no deeper state of its electron was found by a search that began in PBEsol, and a hydrogen-like model with a calculated band mass of 0.2 free-electron masses binds it by under 0.01 eV.", "At a charge of +1, it has 4 Se at 2.48 to 2.56 Å and 4 Cu at 2.95 Å, where Cu had 4 Se at 2.47 to 2.53 Å and 4 Cu at 2.82 Å.", "These energies put the crystal 8 meV per atom above its competing phases of other formulas, which is within the functional's error, so it is taken as level with them, which narrows the chemical potentials' range or fixes them.", "At a charge of −1 the extra electrons spread widely from each of the search's usual starting structures that settled in PBEsol, whose conduction band lies too low. So four distorted starting structures were relaxed again at a k-point where that band lies 0.81 eV higher. The lowest structure that kept those electrons localised gave no such state back at the usual k-point, with its atoms held. A DX centre isn't ruled out."], "on_the_method": {"known_error": "Twenty donors' levels were 0.15 eV from measured ones on average, but the seven deeper than 0.1 eV were 0.4 off and the worst 1.4; formation energies were 0.5 eV off for Schottky and Frenkel pairs, nearly all in halides, and a like calculation of neutral oxygen vacancies was 0.8 eV off."}}, "run_times": {"this_property": ["Our DFT code, r²SCAN single point, 2 runs (8 atoms): 7 s (64 k-points) and 7 s (294 k-points) on 4 vCPUs (AMD EPYC).", "Our DFT code, HSE06 single point with band energies (8 atoms, 147 k-points, bands at 1 k-point): 56 s on 16 vCPUs (AMD EPYC).", "Our DFT code, r²SCAN single point with band energies (8 atoms, 128 k-points, bands at 4 k-points): 9 s on 4 vCPUs (AMD EPYC).", "Our DFT code, r²SCAN DFPT permittivity and Born charges with their ground state (8 atoms, 64 k-points): 4.7 min on 4 vCPUs (AMD EPYC).", "Our DFT code, r²SCAN DFPT Γ-point phonons with their ground state (8 atoms, 64 k-points): 21 min on 4 vCPUs (AMD EPYC).", "pydefect, finite-size charge corrections, 10 runs: 2 to 3 s each on 4 vCPUs (AMD EPYC), summing to 23 s.", "Its runs, timed or not, include those on the perfect crystal, and any on an element, but not those behind its hull of competing phases."]}}